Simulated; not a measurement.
{"formula": "CaRuIrGa2", "space_group": "P4/nmm", "property": "magnetocrystalline anisotropy and orbital moments", "method": {"name": "r²SCAN with spin–orbit coupling, in the projected form, by second variation, summed by tetrahedra", "program": "dft", "known_error": "On 20 ferromagnetic metals in our tests, given their measured structures and orders, it had the measured easy direction for 16 and the anisotropy constant within a factor of two for 10, but another order can reverse its sign. r²SCAN has no unique form for spins that can tilt. On 60 random magnets with small cells, in the DFT code but with smearing, older PAW data and coarser k-meshes, the spin–orbit part in its multicollinear form, which we trust less, differed from the projected form's by a median of 21%, and had the other sign for 6. In the projected form, second variation came within 10% of self-consistent runs for 56 of the 58 of those that had both."}, "notes": ["With so heavy an element, second variation can be a third off a self-consistent result.", "The anisotropy is for 0 K, and includes the dipolar energy. We haven't tested the orbital moments against measurements.", "An element's sites are numbered as they come in the structure.", "The remaining notes are on the crystal's structure and ground state.", "The magnetic orders were compared without spin–orbit coupling, which is strong on Ru, and can change which is lowest.", "r²SCAN can give a metal moments that are too large, or that the real one lacks, and can choose the wrong order."], "caution": "The crystal's structure or ground state is in some doubt; see the notes after the results.", "structure": {"origin_choice": 2, "cell": {"a": 4.083, "c": 10.837}, "sites": [["Ca", "2c", 0.25, 0.25, 0.2492], ["Ru", "2a", 0.75, 0.25, 0], ["Ir", "2c", 0.25, 0.25, 0.6327], ["Ga", "2b", 0.75, 0.25, 0.5], ["Ga", "2c", 0.25, 0.25, 0.862]], "relaxed_in": "r²SCAN", "starting_structure": "a calculated one from the Open Quantum Materials Database"}, "values": {"anisotropy_constant_MJ_per_m3": 2.41, "anisotropy_energy_meV_per_magnetic_atom": 1.4, "easy_axis": "c", "direction_is_clear_of_the_k_point_error": true, "spin_magnetisation_T": 0.12, "orbital_moments_μB": {"spins along c": {"Ru": 0.103, "Ir": 0.004, "Ga2": 0.0}, "spins along a": {"Ru": 0.065, "Ir": 0.005, "Ga2": -0.003}}}, "ground_state": {"method": "r²SCAN", "program": "dft", "energy_above_hull_meV_per_atom": 83, "magnetic_order": "ferromagnetic", "kind_of_order_is_decided_in_this_method": false}, "notes_on_the_results": {"notes": ["Spin–orbit coupling is added to the collinear state by second variation. In r²SCAN the spin moments within atomic spheres are Ru 1.00, Ga2 −0.04 μB.", "The easy axis is c. Spins at right angles to it, along a, cost 1.36 meV per magnetic atom more, so K = 2.41 MJ/m³, to within about 0.08 from the k-points and how they are summed.", "In meV per magnetic atom, the energy along a less that along c is made of +1.34 from spin–orbit coupling in second variation with smearing, +0.03 from removing the smearing and −0.01 from the dipolar fields between the atoms (without a sample's shape). Half the change in each element's spin–orbit energy is Ca +0.00, Ru +1.26, Ir −0.01, Ga +0.02. That splits what two elements cause together equally between them, and would add up to the first part if second order were exact.", "Orbital moments are means over a site's atoms, projected on orthogonalised (Löwdin) atomic orbitals, in second variation, and positive where parallel to the atom's spin.", "The anisotropy field 2|K|/M would be 50.0 T and the hardness 14.38, but no field, magnetic hardness or energy product is given as a value where μ₀M is under 0.2 T.", "The dipolar part is summed over the spin density of the run without spin–orbit coupling. It leaves out each atom's field on itself, taking an atom to be all the points that lie nearest to it. With touching spheres as the atoms, it would be −0.02 meV per magnetic atom, in place of −0.01.", "In its projected form, r²SCAN sees the spin density only along the direction that is being tested, so a tilt of the spins away from that direction has no exchange field.", "The finest k-mesh has 1,600 points. The directions' energies are summed on it by tetrahedra, which have no smearing but converge more slowly with the k-mesh. The density, the spin and orbital moments and the elements' shares have a Gaussian smearing of 0.1 eV. The PAW data and the cutoff, of 627 eV, are the defaults of the DFT code.", "The remaining notes are on the crystal's structure and ground state.", "The magnetic order is undecided, since the lowest states are too close to rank with confidence."]}, "run_times": {"this_property": ["r²SCAN single point (10 atoms, 200 k-points, spin-polarised): 37 s on 4 vCPUs (Intel Xeon).", "NumPy and SciPy, dipolar sum over the spin density: 9 s on 4 vCPUs (Intel Xeon).", "r²SCAN single point with force-theorem magnetic anisotropy, continued from the converged state (10 atoms, 200 k-points, 1,600-point k-mesh for the non-self-consistent bands, spin-polarised): 4.0 min on 4 vCPUs (Intel Xeon).", "Together these used 19 vCPU-minutes."]}}